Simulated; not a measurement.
{"material": "ZrO2 with Y on 12.5% of the cation sites and compensating vacancies on 3.12% of the O sites, with the dopants filling adjacent cation planes in turn, normal to the polar phase's b axis, stress-free", "series": ["ZrO2 with 4 Y on cation sites and 2 anion vacancies, in a cell of 32 formula units, stress-free: the dopants' arrangement changes", "ZrO2 with 4 X on cation sites and 2 anion vacancies, in a cell of 32 formula units, with the dopants filling adjacent cation planes in turn, normal to the polar phase's b axis, stress-free: the element X changes", "ZrO2 with 2n Y on cation sites and n anion vacancies, in a cell of 32 formula units, with the dopants filling adjacent cation planes in turn, normal to the polar phase's b axis, stress-free: the number n changes"], "method": "Plane-wave PAW DFT in our DFT code, with static nuclei, in a neutral periodic cell of 32 formula units, Zr28Y4O62. Structures were searched with the learned potential PET-MAD, which also proposed the steps, and relaxed on r²SCAN+rVV10's forces at the k-point (¼, ¼, ¼). Values in r²SCAN, PBEsol and LDA are each relaxed again in that functional, on its own lattice, and HSE06's are single points on the r²SCAN+rVV10 structures. Energies, gaps and charges are taken on four k-points that include Γ, after a search for lower electronic states, which also tries spin in the main method, and in the others if the gap is narrow. A gap is between the last filled and the first empty level there, a defect's included. The smooth cutoff is centred at 570 eV, or 510 eV in HSE06. The cell's edges are free and its angles held. The polar phase's long axis is a, its polar and spacer layers alternate along b, and its polar axis is c. Space groups are those of the pure oxides. The starting state was tested for a plateau by relaxing its atoms further, towards 0.001 eV/Å, and then its cell if they moved, and any fall of over 0.5 meV per formula unit was kept. The reversed states and any minimum on a route weren't tested so. Coordinations are Hoppe's effective ones, with their weighted bond lengths. The dopants' and vacancies' sites aren't searched again in the reversed state, so it can differ in energy. Uniform reversal is a climbing elastic band on which the rows of anions along c are held in step, as is the ions' net shift along a and b. The atoms are otherwise free. A barrier is its top over the starting state. That top wasn't tested for a second unstable direction, so a lower way may lie beside it. The polarisation is half the charge that a reversal moves along c, by Berry phases. Those phases, and the images' and the reversed state's energies, are at (¼, ¼, ¼). The steepest slope is the field along c at which the band's own path would run downhill throughout. Nothing is relaxed in a field, so it only estimates the intrinsic coercive field. Real films switch by nuclei and moving walls, at lower fields. The free path holds no atoms, and its barrier depends on the cell's size. It was searched with PET-MAD, on which its way between the saddles rests. The other methods have only the saddle that is highest in the main one.", "known_errors": ["The checks against measurements give mean differences, for r²SCAN+rVV10 unless another method is named. Our marks were set beforehand. A value's is in brackets, and changes between compositions or stresses have to be within 50% of their size, with 80% going the right way.", "The polarisation by the tetragonal route, against spontaneous ones inferred from Y-doped HfO2 films: 12% off on 3 values (mark 20%). This met our marks.", "That polarisation, against √3 times the remanent one of (111) HfO2 films with Ce, Y or Zr: 2.1 times as large on 5 values (mark 20%); the changes are 46% off; 2 of 2 go the right way. This missed our marks. A remanent value counts only the part of a film that is polar and switches.", "The steepest slope of a uniform reversal's energy against its polarisation, on the route where it's least, against the coercive fields along c of (111) HfO2 films with Ce, Y or Zr: 7.7 times as large on 5 values (mark 50%). This missed our marks. Films switch by nuclei and moving walls.", "Barriers have no measured values. Other dopants weren't checked, nor the effects of vacancies or strain.", "VASP's r²SCAN+rVV10 differs by 4% on 22 barriers (of 74 meV per formula unit on average).", "In undoped crystals, on 24 barriers (of 106 meV per formula unit on average), the differences from the RPA are 5% for r²SCAN+rVV10, 7% for r²SCAN, 5% for PBEsol, 9% for LDA and 12% for HSE06.", "The free path is searched twice, the second time harder, and the lower sound one is kept. ", "Our DFT code warns that the Berry phases' mesh is coarse, but 2×2×4 k-points changed 15 polarisations by 0.3% at most.", "Another quasi-random arrangement of the dopants changed 48 uniform barriers by 11% on average, and 37 meV per formula unit at most."], "doubts": ["Some of these results are doubtful; see the notes after them."], "starting_state": {"r²SCAN+rVV10": {"a_b_c_A": [5.251, 5.123, 5.124], "volume_per_cation_site_A3": 34.46, "by_element": {"Y": {"coordination": 6.9, "bond_A": 2.287, "bader_charge_e": 2.25}, "Zr": {"coordination": 6.5, "bond_A": 2.141, "bader_charge_e": 2.68}, "O": {"coordination": 3.4, "bond_A": 2.154, "bader_charge_e": -1.36}}, "mean_anion_shifts_from_fluorite_A": {"tetragonal_along_a": 0.295, "polar_along_c": 0.222, "antipolar_along_c": 0.213}}, "gap_eV": {"r²SCAN+rVV10": 4.25, "HSE06": 5.36}}, "uniform_reversal": {"by the tetragonal structure": {"motion": "The threefold oxygens go back through their fluorite sites, and the same layers end polar.", "barrier_meV_per_formula_unit": {"r²SCAN+rVV10": 10.7, "r²SCAN": 12.6, "HSE06": 13.6}, "polarisation_uC_per_cm2": {"r²SCAN+rVV10": 32.3, "r²SCAN": 31.2, "PBEsol": 32.9, "LDA": 31.4}, "steepest_slope_as_a_field_there_and_back_MV_per_cm": {"r²SCAN+rVV10": [4.9, 5.4], "r²SCAN": [5.5, 4.7], "PBEsol": [4.8, 5.4], "LDA": [5.8, 7.5]}, "reversed_state's_energy_meV_per_formula_unit": {"r²SCAN+rVV10": 0.0, "r²SCAN": 0.0, "PBEsol": 0.0, "LDA": 0.0}, "r²SCAN+rVV10": {"tetragonal_minimum": "yes", "note": "A structure on the way lies below both polar states, so they're only metastable against it.", "anions'_mean_travel_against_the_cations_A": 0.36, "effective_charge_of_an_anion_over_that_travel_e": -1.99, "images": {"charge_switched_uC_per_cm2": [0.0, 4.5, 9.5, 15.2, 20.4, 26.3, 32.5, 37.5, 43.2, 49.7, 55.1, 60.0, 64.6], "energy_meV_per_formula_unit": [0.0, 2.8, 7.9, 10.6, 7.7, 1.0, -2.6, -0.3, 5.4, 4.4, 1.7, 0.0], "largest_force_left_eV_per_A": 0.04}}, "top": {"r²SCAN+rVV10": {"a_b_c_A": [5.223, 5.132, 5.118], "volume_per_cation_site_A3": 34.29, "by_element": {"Y": {"coordination": 7.2, "bond_A": 2.292, "bader_charge_e": 2.25}, "Zr": {"coordination": 6.4, "bond_A": 2.141, "bader_charge_e": 2.69}, "O": {"coordination": 3.3, "bond_A": 2.156, "bader_charge_e": -1.36}}, "mean_anion_shifts_from_fluorite_A": {"tetragonal_along_a": 0.251, "polar_along_c": 0.131, "antipolar_along_c": 0.122}}, "gap_eV": {"r²SCAN+rVV10": 4.34, "HSE06": 5.44}}}, "with the layers changing roles": {"motion": "The spacer layers turn polar as the polar ones turn into spacers. Halfway is the Pbcn structure, or the tetragonal one where the antipolar shift vanishes.", "no_band_to_a_reversed_state": "In r²SCAN+rVV10 the reversed state relaxed to a structure nearer to the tetragonal phase. It ended 0.20 Å rms from the pure tetragonal phase, with 1 atom over 0.7 Å from its sites, and 12% of the way to the antipolar phase."}, "across the cation planes": {"motion": "The threefold oxygens go on through a plane of cations, by the Pbcm structure. That moves charge the opposite way to the other two routes.", "no_band_to_a_reversed_state": "In r²SCAN+rVV10 the reversed state distorted past our own limits for counting it as that phase, or changed its variant. It ended 0.28 Å rms from the pure polar phase, with 5 atoms over 0.7 Å from its sites, and 35% of the way to the tetragonal phase."}}, "lowest_free_path_found": {"search": "PET-MAD relaxed 6 paths, towards 1 reversed state. The one that was kept, by its r²SCAN+rVV10 top, began as the route by the tetragonal structure, taken as a moving front. It has 3 high summits in PET-MAD, of which r²SCAN+rVV10 refined 2.", "barrier_meV_per_formula_unit": {"r²SCAN+rVV10": 5.1, "r²SCAN": 6.8, "PBEsol": 4.7, "LDA": 0.5, "HSE06": 7.2}, "r²SCAN+rVV10": {"barrier_eV_per_cell": 0.16, "barrier_over_the_lowest_uniform_one": 0.48, "rows_of_oxygen_at_the_top": {"under a fifth of the way": 0, "on their way": 5, "over four fifths of the way": 3}}, "top": {"r²SCAN+rVV10": {"a_b_c_A": [5.226, 5.131, 5.119], "volume_per_cation_site_A3": 34.32, "by_element": {"Y": {"coordination": 7.2, "bond_A": 2.295, "bader_charge_e": 2.25}, "Zr": {"coordination": 6.4, "bond_A": 2.141, "bader_charge_e": 2.69}, "O": {"coordination": 3.3, "bond_A": 2.157, "bader_charge_e": -1.36}}, "mean_anion_shifts_from_fluorite_A": {"tetragonal_along_a": 0.237, "polar_along_c": -0.05, "antipolar_along_c": -0.039}}, "gap_eV": {"r²SCAN+rVV10": 4.34, "HSE06": 5.46}}}, "r²SCAN+rVV10_structure_at_the_top_by_the_tetragonal_structure": {"cell_A": [[10.445, 0.0, 0.0], [0.0, 10.265, 0.0], [0.0, 0.0, 10.235]], "fractional_positions": {"Y": "0.9950 0.0070 0.0049; 0.0082 0.0075 0.5086; 0.2491 0.9966 0.7627; 0.7510 0.9992 0.7525", "Zr": "0.9911 0.2471 0.2577; 0.9954 0.2399 0.7564; 0.0028 0.5022 0.0020; 0.0099 0.4901 0.5200; 0.9928 0.7315 0.2568; 0.9963 0.7456 0.7480; 0.2536 0.0106 0.2664; 0.2548 0.2384 0.0078; 0.2552 0.2466 0.5113; 0.2372 0.5040 0.2583; 0.2480 0.4933 0.7634; 0.2578 0.7417 0.9966; 0.2568 0.7420 0.5186; 0.5088 0.0094 0.9987; 0.5088 0.0065 0.5061; 0.4881 0.2522 0.2513; 0.4961 0.2457 0.7539; 0.5077 0.5074 0.0001; 0.5067 0.4988 0.5079; 0.4804 0.7487 0.2512; 0.4944 0.7489 0.7519; 0.7335 0.0174 0.2475; 0.7595 0.2510 0.0021; 0.7559 0.2474 0.5054; 0.7372 0.5128 0.2518; 0.7493 0.4973 0.7545; 0.7568 0.7440 0.9963; 0.7391 0.7481 0.5157", "O": "0.1418 0.1161 0.1338; 0.1184 0.1450 0.3775; 0.1407 0.1315 0.6297; 0.1153 0.1435 0.8826; 0.0810 0.3956 0.1598; 0.1686 0.3955 0.4131; 0.0997 0.3806 0.6600; 0.1659 0.3945 0.9172; 0.1361 0.6474 0.1362; 0.0933 0.6245 0.3888; 0.1507 0.6170 0.6333; 0.1064 0.6281 0.8788; 0.1112 0.8809 0.3436; 0.1147 0.8614 0.6341; 0.1457 0.8768 0.9169; 0.3916 0.1134 0.1400; 0.3610 0.1227 0.3907; 0.3977 0.1201 0.6347; 0.3681 0.1233 0.8925; 0.3278 0.3552 0.1592; 0.4150 0.3655 0.4008; 0.3489 0.3664 0.6493; 0.4107 0.3668 0.8997; 0.3886 0.6144 0.1296; 0.3449 0.6261 0.3786; 0.3947 0.6217 0.6285; 0.3627 0.6183 0.8771; 0.3165 0.8585 0.1489; 0.3974 0.8773 0.3879; 0.3626 0.8632 0.6348; 0.4038 0.8647 0.8948; 0.6352 0.1454 0.1242; 0.6057 0.1381 0.3740; 0.6383 0.1327 0.6201; 0.6118 0.1379 0.8787; 0.5796 0.4042 0.1592; 0.6691 0.4022 0.4070; 0.5977 0.3844 0.6517; 0.6616 0.3955 0.9049; 0.6402 0.6470 0.1348; 0.5909 0.6417 0.3871; 0.6436 0.6254 0.6380; 0.6102 0.6382 0.8847; 0.5801 0.9007 0.1590; 0.6771 0.8980 0.3999; 0.6037 0.8726 0.6368; 0.6499 0.8872 0.9105; 0.8806 0.1337 0.1379; 0.8552 0.1161 0.3824; 0.8889 0.1320 0.6338; 0.8632 0.1279 0.8860; 0.8320 0.3757 0.1456; 0.9141 0.3673 0.3967; 0.8503 0.3727 0.6402; 0.9101 0.3689 0.8925; 0.8886 0.6214 0.1230; 0.8450 0.6556 0.3691; 0.8948 0.6194 0.6279; 0.8568 0.6160 0.8781; 0.8675 0.8755 0.1695; 0.8647 0.8653 0.6156; 0.8950 0.8573 0.8830"}}, "notes_on_the_results": {"doubts": ["The cell that is listed as the polar phase is strongly distorted, and lies 34% of the way to the tetragonal phase. The other energies count from it.", "On the route by the tetragonal structure, in r²SCAN+rVV10, r²SCAN, PBEsol and LDA, an atom ends on another site than its own, as when it fills a vacancy. That hop is part of the route's energies and of the charge that it moves."]}, "run_times": ["tighter r²SCAN+rVV10 relaxations of the phases in our DFT code, 4 runs (94 atoms): 51 to 185 s each on 8 vCPUs (Intel Xeon).", "one route's r²SCAN+rVV10 relaxations and elastic bands in our DFT code, with starts and steps from PET-MAD, 3 runs (94 atoms): 571 to 830 s each on 8 vCPUs (AMD EPYC, Intel Xeon).", "a search for paths with PET-MAD, and its r²SCAN+rVV10 saddles in our DFT code, 2 runs (94 atoms): 297 to 966 s each on 16 vCPUs (AMD EPYC, Intel Xeon).", "r²SCAN+rVV10 single points in our DFT code, with a search for lower electronic states and Bader charges (94 atoms): 1,025 s on 8 vCPUs (Intel Xeon).", "the phases, bands and saddle relaxed again in r²SCAN, in our DFT code, with steps from PET-MAD (94 atoms): 500 s on 8 vCPUs (Intel Xeon).", "tighter r²SCAN relaxations of the phases in our DFT code (94 atoms): 180 s on 8 vCPUs (Intel Xeon).", "r²SCAN single points in our DFT code, with a search for lower electronic states (94 atoms): 431 s on 8 vCPUs (AMD EPYC).", "the phases, bands and saddle relaxed again in PBEsol, in our DFT code, with steps from PET-MAD (94 atoms): 428 s on 8 vCPUs (AMD EPYC).", "tighter PBEsol relaxations of the phases in our DFT code (94 atoms): 152 s on 8 vCPUs (Intel Xeon).", "PBEsol single points in our DFT code, with a search for lower electronic states (94 atoms): 160 s on 8 vCPUs (Intel Xeon).", "the phases, bands and saddle relaxed again in LDA, in our DFT code, with steps from PET-MAD (94 atoms): 467 s on 8 vCPUs (Intel Xeon).", "tighter LDA relaxations of the phases in our DFT code (94 atoms): 97 s on 8 vCPUs (Intel Xeon).", "LDA single points in our DFT code, with a search for lower electronic states (94 atoms): 83 s on 8 vCPUs (Intel Xeon).", "HSE06 single points in our DFT code, with a search for lower electronic states (94 atoms): 2,226 s on 16 vCPUs (Intel Xeon).", "r²SCAN+rVV10 single points in our DFT code, with a search for lower electronic states and Berry phases (94 atoms): 515 s on 8 vCPUs (Intel Xeon).", "r²SCAN single points in our DFT code, with a search for lower electronic states and Berry phases (94 atoms): 1,077 s on 8 vCPUs (Intel Xeon).", "PBEsol single points in our DFT code, with a search for lower electronic states and Berry phases (94 atoms): 329 s on 8 vCPUs (Intel Xeon).", "LDA single points in our DFT code, with a search for lower electronic states and Berry phases (94 atoms): 135 s on 8 vCPUs (Intel Xeon)."]}